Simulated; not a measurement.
{"material": "amorphous Si₇₄Ge₁₆Sr₁₀ oxide", "family": "silicate glasses and oxynitrides", "design": {"base": "Si", "second": "Sr", "second_percent": 10, "third": "Ge", "third_percent": 16, "fourth": null, "fourth_percent": 0, "nitrogen": 0}, "nominal_atomic_percent": {"Ge": 5.52, "O": 65.52, "Si": 25.52, "Sr": 3.45}, "method": "The learned potential PET-MAD-S 1.6 cooled 6 melts of about 100 atoms (starting temperature 4000 to 4400 K) at 87 to 96 K/ps, with its pressure corrected to DFT's, to 45% of their starting temperature, and then to 300 K in a few ps. r²SCAN+rVV10 then relaxed each glass's atoms and volume at 0 K. Springs kept the hot anions from pairing. So fast a quench leaves more disorder than a real glass has, and the composition may really crystallise or unmix. VASP then calculated the cells in r²SCAN+rVV10 at one k-point, without spin. A cell counts as relaxed if no force is over 0.15 eV/Å. A learned potential proposes how the ions follow a strain or a field, and directions in which it slides are pinned. That can leave one cell's modulus a fifth too high. The moduli are Voigt's averages, an upper bound. Neighbours are counted within 1.32 times the cation's usual distance to its three nearest anions, and their means are over the cations. The mean bond length averages each kind of bond's median. The formation energy is from the elements' crystals and molecules, whose runs had their own cutoff and k-meshes, with no correction. The electrons' responses are plain r²SCAN's. The spectrum is of independent electrons on a finer mesh, with the empty bands raised by HSE06's shift. Tauc's line is fitted where α is 30,000 to 200,000 per cm, and no gap is given where it ends well below the cells' lowest transitions. The index is at 633 nm, from ε∞ in a finite field, with that spectrum's dispersion.", "check_against_measurements": {"summary": "Against measurements on dense films and bulk glasses of oxides and oxynitrides, this method's mean error, and its root-mean-square error in a change, were: density 1% low and 5% (45 cases); Young's modulus 18% low and 21% (29 cases); index 1% high and 3% (34 cases); dielectric constant κ 3% low and 37% (76 cases); Tauc gap 13% low and 23% (31 cases, and 1 with no value). Over amorphous materials of all sorts, they were 1% high and 2% for 50 bond lengths, and 1% high and 13% for 53 coordination numbers. No formation energy or thermal conductivity was compared.", "properties": {"density": {"bar": "met", "least_change_taken_as_resolved": "12%"}, "Young's modulus": {"bar": "missed, with an error in a change of 21% (23% among films), against a bar of 11% and 64% for predicting no change", "least_change_taken_as_resolved": "26%"}, "refractive index": {"bar": "missed, with an error in a change of 4.1% among films, against a bar of 3.5% and 19% for predicting no change", "least_change_taken_as_resolved": "7%"}, "dielectric constant κ": {"bar": "missed, with an error in a change of 37% (45% among films), against a bar of 15% and 90% for predicting no change", "least_change_taken_as_resolved": "57%"}, "Tauc gap": {"bar": "missed, with an error in a change of 23%, against a bar of 9% and 39% for predicting no change", "least_change_taken_as_resolved": "26%"}, "mean bond length": {"bar": "missed, with an error in a change of 2.7% among films, against a bar of 2% and 22% for predicting no change", "least_change_taken_as_resolved": "4%"}, "mean coordination number": {"bar": "missed, with an error in a change of 13% (15% among films), against a bar of 10% and 69% for predicting no change", "least_change_taken_as_resolved": "17%"}}}, "density_g_per_cm3": {"mean": 2.787, "standard_error": 0.029, "cells": 6}, "youngs_modulus_gpa": {"mean": 65.869, "standard_error": 3.088, "cells": 6}, "refractive_index": {"mean": 1.534, "standard_error": 0.01, "cells": 4}, "static_dielectric_constant": {"mean": 5.34, "standard_error": 0.15, "cells": 4}, "tauc_gap_ev": {"mean": 5.635, "standard_error": 0.242, "cells": 4}, "mean_coordination": {"mean": 4.303, "standard_error": 0.021, "cells": 6}, "mean_bond_length_angstrom": {"mean": 1.791, "standard_error": 0.006, "cells": 6}, "formation_energy_ev_per_atom": {"mean": -2.807, "standard_error": 0.01, "cells": 6}, "reuss_lower_bound_on_youngs_modulus_gpa": 55.3, "neighbours": {"Ge": {"O": {"number": 4.242, "median_distance_angstrom": 1.759}}, "O": {"Ge": {"number": 0.354, "median_distance_angstrom": 1.759}, "Si": {"number": 1.567, "median_distance_angstrom": 1.622}, "Sr": {"number": 0.344, "median_distance_angstrom": 2.595}}, "Si": {"O": {"number": 4.019, "median_distance_angstrom": 1.622}}, "Sr": {"O": {"number": 6.476, "median_distance_angstrom": 2.595}}}, "spectrum": {"note": "Near and below the gap it includes the defect states that so fast a quench leaves.", "photon_energy_ev": [4.6, 5.1, 5.6, 6.1, 6.6, 7.1, 7.6, 8.1, 8.6], "epsilon_2": [0.0, 0.002, 0.01, 0.052, 0.107, 0.204, 0.324, 0.507, 0.617]}, "notes_on_the_results": {"remarks": ["HSE06's highest filled and lowest empty levels at Γ, which may be a defect's, lie 5.17, 5.63, 4.82, 5.11 eV apart in the cells. It puts the six levels on each side of the gap 1.24 eV further apart, on average, than r²SCAN does.", "Tauc's line is fitted to the cells' mean r²SCAN spectrum of independent electrons, raised by that much, where α is 30,000 to 200,000 cm⁻¹. α first reaches 10,000 cm⁻¹ at 6.15 eV and 100,000 cm⁻¹ at 7.90 eV.", "The cells' own indices are 1.530, 1.509, 1.547, 1.552, and those cells' mean density is 2.786 g/cm³."]}, "run_times": ["melt and quench on the learned potential PET-MAD-S 1.6 (with VASP's single points, to correct its pressure), 6 runs (99 to 102 atoms): 4,808 to 7,058 s each on 4 vCPUs (AMD EPYC).", "r²SCAN+rVV10 relaxation in VASP, 6 runs (99 to 102 atoms): 527 to 3,097 s each on 16 vCPUs (AMD EPYC, Intel Xeon).", "r²SCAN response to a field in VASP, 4 runs (99 to 102 atoms): 914 to 2,741 s each on 16 vCPUs (AMD EPYC, Intel Xeon).", "r²SCAN+rVV10 force constants in VASP, 4 runs (99 to 102 atoms): 1,252 to 1,494 s each on 16 vCPUs (AMD EPYC, Intel Xeon).", "r²SCAN+rVV10 elastic constants in VASP, 6 runs (99 to 102 atoms): 1,915 to 3,014 s each on 16 vCPUs (AMD EPYC, Intel Xeon).", "HSE06 levels in VASP, 4 runs (99 to 102 atoms): 180 to 227 s each on 16 vCPUs (AMD EPYC, Intel Xeon).", "r²SCAN optical spectrum in VASP, 4 runs (99 to 102 atoms): 408 to 935 s each on 16 vCPUs (AMD EPYC, Intel Xeon).", "r²SCAN response to a field in VASP (again, by damped steps, as the Born charges had missed their sum rule) (99 atoms): 2,896 s on 16 vCPUs (AMD EPYC)."]}